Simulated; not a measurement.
{"formula": "CuCoF5", "space_group": "C2/c", "property": "relaxed structure and formation energy", "method": {"name": "r²SCAN+U (U = 2.3 eV on Co)", "program": "dft", "known_error": "On oxides and halides with a U in our tests, it missed measured formation enthalpies by 0.03 eV per atom and volumes by 1% on average. Its competing phases and elements may have used any of our builds. Put on one zero, their energies agreed within 0.13 meV per atom in nine of ten, but about one magnetic run in fifty ended in another state."}, "notes": ["A learned potential took the relaxation's first steps, and DFT finished it. No distortion of lower symmetry was looked for, except any that an order of spins or orbitals brings, so the crystal may be unstable against one.", "The hull is built from a list of measured and predicted phases of these elements, in the same method. Most of those were relaxed by a learned potential and then loosely by DFT, which in a few left the potential's cell as it was.", "The energies of the metals with a U, and of O₂, F₂ and Cl₂, each have a shift that is fitted to measured formation enthalpies.", "In our tests on fluorides of Cr and Co, the method favoured the metal's higher valence by about 0.2 eV per metal atom, which bears on the energy above the hull.", "A label such as F1 counts that element's sites, in the structure's order.", "The formation energy is relative to fcc Cu, Co's fitted energy and F₂'s fitted energy.", "Our list of phases has no other structure of this formula, so none was compared.", "r²SCAN+U can choose the wrong magnetic order, or give one to a crystal that really has none."], "caution": "Some of these results are doubtful; see the notes after them.", "structure": {"cell": {"a": 6.923, "b": 7.35, "c": 7.488, "beta": 113.04}, "sites": [["Cu", "4a", 0, 0, 0], ["Co", "4b", 0, 0.5, 0], ["F", "4e", 0, 0.4501, 0.25], ["F", "8f", 0.0264, 0.2516, 0.9691], ["F", "8f", 0.1964, 0.0324, 0.3855]], "relaxed_in": "r²SCAN+U (U = 2.3 eV on Co)", "before_relaxation": {"source": "a guess, made by putting other elements into another crystal's structure, and relaxing or resizing it with learned potentials", "space_group": "C2/c", "cell": {"a": 6.694, "b": 7.264, "c": 7.219, "beta": 112.59}, "sites": [["Cu", "4a", 0, 0, 0], ["Co", "4b", 0, 0.5, 0], ["F", "4e", 0, 0.4352, 0.25], ["F", "8f", 0.0372, 0.2494, 0.9593], ["F", "8f", 0.2003, 0.0399, 0.3859]]}}, "values": {"formation_energy_eV_per_atom": -1.993, "energy_above_hull_meV_per_atom": 16, "band_gap_eV": 1.59, "gap_is_direct": false, "least_direct_gap_eV": 1.65, "density_g_per_cm3": 4.12, "volume_Å3_per_atom": 12.52, "magnetic_order": "antiferromagnetic", "kind_of_order_is_decided_in_this_method": true, "net_moment_μB_per_formula_unit": 0.0, "dimensions_of_bonding": 3, "is_polar": false, "nearest_neighbours_Å": {"Co–F": 1.86, "Cu–F": 1.88}, "neighbours": {"Cu": "6 F (4 at 1.88 and 2 at 2.68 Å) [CuF₄ square, angles 87 to 93°]", "Co": "6 F (2 at 1.86, 2 at 1.91 and 2 at 1.95 Å) [CoF₆ octahedron]", "F1": "2 Co at 1.91 Å (158° apart)", "F2": "1 Co at 1.86 Å and 1 Cu at 1.88 Å (Co–F–Cu 159°)", "F3": "2 Cu at 1.88 and 2.68 Å and 1 Co at 1.95 Å"}, "shortest_distances_of_other_pairs_Å": {"Cu–Co": 3.46, "Cu–Cu": 3.74, "Co–Co": 3.74}, "lowest_mixture_of_other_formulas": [{"formula": "CoF3", "space_group": "C2/c", "share_of_atoms": 0.571, "formation_energy_eV_per_atom": -2.131}, {"formula": "CuF2", "space_group": "P2_1/c", "share_of_atoms": 0.429, "formation_energy_eV_per_atom": -1.847, "structure_is_from": "the Materials Project"}], "energy_above_that_mixture_meV_per_atom": 16}, "notes_on_the_results": {"notes": ["Through its 6 F, Cu shares edges with 2 Cu, and corners with 6 Co. Through its 6 F, Co shares corners with 6 Cu and 2 Co (Co–F–Co 158°).", "Occupations of the d shells' natural orbitals, out of 1 for each spin, with U = 2.3 eV on Co: Co, majority 1.00 × 2, 0.99 × 2, 0.98 and minority 1.00, 0.31, 0.20, 0.12 × 2.", "The electrons with a U may settle in several states, and this is the lowest that a search found in this cell.", "The band gap is indirect, from a point near k = (0.05, 0.46, −0.01) to the zone-boundary point k = (0.5, 0.5, −0.5). The least direct gap lies at a point near k = (0, 0.42, 0). Here k is in the reciprocal axes of the conventional cell.", "The crystal has moments on Cu, which has no U, and in our tests on such compounds the gap in r²SCAN+U was typically a third of HSE06's."]}, "run_times": {"relaxation_and_ground_state": ["The learned potential PET-OMat, first guess at the structure, which DFT may not use (14 atoms): 12 s on 4 vCPUs (AMD EPYC).", "r²SCAN+U single point, 13 runs (14 atoms): from 12 s (75 k-points, light settings) to 30 s (63 k-points, spin-polarised) on 4 vCPUs (AMD EPYC), summing to 4.2 min.", "r²SCAN+U single point, 18 runs (spin-polarised): from 9 s (14 atoms, 75 k-points, light settings) to 31 s (56 atoms, 18 k-points, light settings) on 16 vCPUs (AMD EPYC), summing to 5.4 min.", "r²SCAN+U search for the lowest filling of the orbitals, 3 runs (14 atoms, 18 k-points, spin-polarised, light settings): 24 s to 3.0 min each on 4 vCPUs (AMD EPYC), summing to 6.3 min.", "r²SCAN+U relaxation, 3 runs (14 atoms, spin-polarised): from 18 s (63 k-points, 7 steps) to 33 s (75 k-points, 7 steps) on 16 vCPUs (AMD EPYC), summing to 77 s.", "r²SCAN+U single point with band energies, 3 runs (14 atoms, 243 k-points, spin-polarised): from 26 s (bands at 83 k-points) to 41 s (bands at 214 k-points) on 16 vCPUs (AMD EPYC), summing to 95 s.", "Together these used 2.9 vCPU-hours."]}}